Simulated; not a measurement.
{"formula": "RbY3F10", "space_group": "Fm-3m", "property": "electronic permittivity and Born charges", "method": {"name": "HSE06 perturbation theory, with the ions held, on the structure from r²SCAN", "program": "dft", "known_error": "In our tests of HSE06 on 19 crystals without moments, the electronic permittivity was typically 2% from the measured one, and at worst 35% too low."}, "notes": ["The indices and the reflectance, at normal incidence, hold well below the gap and above the vibrations, and the polarisability is by Clausius and Mossotti's relation.", "Tensors have x along a and y in the plane of a and b, and a Born tensor is that of the atom at its site's listed position, with a row for each direction of the field. An element's sites are numbered in the structure's order.", "The structure's stability wasn't tested in HSE06.", "The remaining notes are on the crystal's structure and ground state.", "The gap of a halide in r²SCAN is typically 25 to 35% too narrow, by our tests."], "structure": {"cell": {"a": 11.589}, "sites": [["Rb", "8c", 0.25, 0.25, 0.25], ["Y", "24e", 0.2599, 0, 0], ["F", "32f", 0.3893, 0.3893, 0.3893], ["F", "48h", 0, 0.1655, 0.1655]], "relaxed_in": "r²SCAN", "starting_structure": "a calculated one from the Materials Cloud three-dimensional crystals database, as copied in the data set Massive Atomic Diversity"}, "values": {"electronic_permittivity": 2.3, "refractive_index": 1.52, "principal_refractive_indices": [1.517, 1.517, 1.517], "birefringence": 0.0, "reflectance_below_the_gap": 0.042, "electronic_polarisability_Å3_per_formula_unit": 14.1, "electronic_permittivity_tensor": [[2.3, 0, 0], [0, 2.3, 0], [0, 0, 2.3]], "born_charges_e": [{"site": "Rb", "mean": 1.27}, {"site": "Y", "mean": 3.71, "tensor": [[3.76, 0, 0], [0, 3.68, 0], [0, 0, 3.68]]}, {"site": "F1", "mean": -1.26, "tensor": [[-1.26, 0.16, 0.16], [0.16, -1.26, 0.16], [0.16, 0.16, -1.26]]}, {"site": "F2", "mean": -1.23, "tensor": [[-0.82, 0, 0], [0, -1.43, 0.6], [0, 0.6, -1.43]]}]}, "ground_state": {"method": "r²SCAN", "program": "dft", "energy_above_hull_meV_per_atom": 0, "magnetic_order": "none"}, "run_times": {"this_property": ["HSE06 single point (28 atoms, 2×2×2 k-mesh): 10 s on 16 vCPUs (AMD EPYC).", "HSE06 DFPT permittivity and Born charges with their ground state (28 atoms, 2×2×2 k-mesh, further k-points of its own for the field's response): 37 s on 16 vCPUs (AMD EPYC).", "Together these used 13 vCPU-minutes."]}}